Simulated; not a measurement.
{"formula": "SrBiBS4", "space_group": "C2/m", "property": "band gap under pressure", "method": {"name": "r²SCAN+rVV10, from cells of slightly less and more volume with the shape and atoms relaxed, at 0 K", "program": "dft", "known_error": "In our tests of r²SCAN on nine mostly stiff crystals without moments, the gap's dE/d ln V was on average 1.0 eV from the measured one and its dE/dP 7 meV per GPa, though a soft crystal's error per GPa can be many times that."}, "notes": ["The slopes leave out spin–orbit coupling, which can change them.", "The remaining notes are on the crystal's structure and ground state.", "Without spin–orbit coupling, the gap in r²SCAN+rVV10 of a compound of Pb, Bi or Po can be far wider than the real one, as it is in PbTe and Bi₂Te₃.", "With spin–orbit coupling a gap in r²SCAN+rVV10 is usually too narrow, so it needn't be nearer the real one than the gap without."], "caution": "Some of these results are doubtful; see the notes after them.", "structure": {"cell": {"a": 14.269, "b": 6.168, "c": 7.489, "beta": 102.11}, "sites": [["Sr", "4i", 0.1836, 0, 0.1862], ["Bi", "4i", 0.4605, 0, 0.2421], ["B", "4i", 0.1058, 0, 0.6533], ["S", "4i", 0.0343, 0, 0.8241], ["S", "4i", 0.3383, 0, 0.9432], ["S", "8j", 0.1411, 0.2518, 0.5661]], "relaxed_in": "r²SCAN+rVV10", "starting_structure": "a calculated one, made by putting other elements into a structure from the Materials Project or the Crystallography Open Database and relaxing it with the learned potential PET-OMat"}, "values": {"gap_slope_with_pressure_meV_per_GPa": -113, "gap_slope_with_log_volume_eV": 3.69, "least_direct_gap_slope_with_log_volume_eV": 2.9, "hydrostatic_bulk_modulus_GPa": 32.6}, "ground_state": {"method": "r²SCAN+rVV10", "program": "dft", "energy_above_hull_meV_per_atom": 19, "band_gap_eV": 1.95, "band_gap_with_spin_orbit_eV": 1.65, "magnetic_order": "none"}, "notes_on_the_results": {"notes": ["With 2% less and more volume (steps of 0.02 in ln V), and the shape and atoms relaxed, the pressure changes by +0.70 and −0.61 GPa, which is a bulk modulus of 32.6 GPa. Each 1% of volume changes a by 0.43%, b by 0.19% and c by 0.39%, and the angles too.", "The r²SCAN+rVV10 gap changes by −75 meV when squeezed and by +73 meV when stretched, so dE/d ln V is 3.69 eV and dE/dP is −113.2 meV per GPa.", "The least direct gap changes by −60 meV when squeezed and by +56 meV when stretched, so its dE/d ln V is 2.90 eV and its dE/dP is −88.8 meV per GPa.", "Its elastic constants didn't settle whether the structure is mechanically stable, and these results are for it with its symmetry kept."]}, "run_times": {"this_property": ["r²SCAN+rVV10 relaxation in a fixed cell, 7 runs (14 atoms, 120 k-points): from 9 s (1 step) to 28 s (6 steps) on 16 vCPUs (AMD EPYC), summing to 2.2 min.", "r²SCAN+rVV10 single point with band energies, 3 runs (14 atoms, 36 k-points): from 7 s (bands at 38 k-points) to 9 s (bands at 44 k-points) on 16 vCPUs (AMD EPYC), summing to 24 s.", "Together these used 42 vCPU-minutes."]}}